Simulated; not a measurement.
{"title": "The residual resistivity of RhSi (B20) with Rh on sites of Si, 6.2 for each 100 of all its sites, which is 12% of its Si sites", "composition, at.%": {"Si": 43.8, "Rh": 56.2}, "the perfect crystal": "RhSi (B20), P2_13 (198)", "series": ["The residual resistivity of RhSi (B20) with Rh on sites of Si", "The residual resistivity of RhSi (B20) with defects, about 6 for each 100 of all the crystal's sites", "The residual resistivity of silicides with the other element on sites of Si, about 6 for each 100 of all the crystal's sites"], "method": "The Kubo–Greenwood formula, summed by our own script on the levels and velocities of plane-wave PAW DFT in VASP 6.6.1, in r²SCAN, PBEsol and LDA, all on structures that PBEsol relaxed at 400 eV on 2×2×2 k-points. Each method has one self-consistent run on each cell, on 8 other inequivalent k-points, at 400 eV, with a Gaussian smearing of 0.1 eV and the PBE PAW datasets Si and Rh. The runs have no spin, and no moments were tried. A periodic cell conducts perfectly by itself, so each one's conductivity, as a mean over directions, was summed with an added scattering rate η of 0.1 to 0.5 eV (a Lorentzian's half width), and fitted to 1/(ρ + aη) + cη. The result is the cells' mean ρ, and the extrapolation is our own. The atoms are at rest, so it leaves out phonons, as well as grain boundaries, surfaces, spin–orbit coupling and localisation beyond the cell.", "structures found by": "Three supercells of different shapes each had 96 Si and 96 Rh sites. In each, 12 random Si atoms were replaced by Rh. Each cell was shaken and relaxed on the learned potential PET-MAD, and PBEsol then relaxed its atoms and its cell. The disorder is frozen in, and wasn't annealed. We didn't calculate whether the crystal would hold so much, or would hold it in this form, so a real film may instead have other defects, clusters or a second phase.", "our tests": "We compared about 680 of our results with about 3 defects for each 100 sites, in PBEsol, with the dilute limit by another method and program, which they needn't match exactly. In hosts with ample carriers, about 530 defects with no spin gave a median of 0.99 times that limit, with four fifths between 0.78 and 1.22 times, and all between 0.3 and 2.5. Another 70 weak scatterers, whose limit is under 5 µΩ·cm, gave 0.8 to 2.3 times, and 34 that were run with spin 0.2 to 1.9. In semimetals and other hosts with few carriers, 46 gave 0.1 to 3.3 times. That leaves out the cases that we call unresolved and ten whose guests lay in another place, and no larger amount was compared. The functionals share these errors, so their spread is no bound on them.", "lab check": "This method narrowly passed its lab check on crystals. r²SCAN (or PBEsol, for three with moments) was off by a factor of 1.32 on average, where our limit for passing is 1.35, against the measured residual resistivities of 21 crystals with 2 to 26% of vacancies or solutes. It gave 0.6 to 1.3 times the measured value, but 3.5 times for one nitride whose perfect crystal is unstable. It put in the right order all ten pairs that differ only in amount, and whose measured values differ by over 20%. None had interstitials or exchanged atoms, and none was of NiAl, TiN, Ru, Mo, Rh or Ir.", "doubts": ["Some of these results are doubtful; see the notes after them."], "results": {"r²SCAN": {"the residual resistivity, in µΩ·cm": 187, "the same from each cell alone, µΩ·cm": [206, 173, 182], "the same from η of 0.2 to 0.6 eV, µΩ·cm": 188, "the same for the perfect crystal, which should give zero, µΩ·cm": 49.9, "states at the Fermi level, per eV and atom": 0.46, "the perfect crystal's states there": 0.13}, "PBEsol": {"the residual resistivity, in µΩ·cm": 184, "the same from each cell alone, µΩ·cm": [201, 172, 179], "the same from η of 0.2 to 0.6 eV, µΩ·cm": 186, "the same for the perfect crystal, which should give zero, µΩ·cm": 55.9, "states at the Fermi level, per eV and atom": 0.5, "the perfect crystal's states there": 0.14}, "LDA": {"the residual resistivity, in µΩ·cm": 183, "the same from each cell alone, µΩ·cm": [200, 171, 178], "the same from η of 0.2 to 0.6 eV, µΩ·cm": 185, "the same for the perfect crystal, which should give zero, µΩ·cm": 54.3, "states at the Fermi level, per eV and atom": 0.5, "the perfect crystal's states there": 0.14}}, "the methods' range, as % of their mean": 2, "the resistivity over the number of defects for each 100 of all the sites, µΩ·cm": {"r²SCAN": 30, "PBEsol": 29, "LDA": 29}, "each element's rough share of the states at the Fermi level within the atoms' spheres, in r²SCAN, %": {"Si": 8, "Rh": 92}, "the relaxed cells, in PBEsol": {"density, g/cm³": 8.93, "the perfect crystal's density, g/cm³": 8.51, "swelling over the perfect crystal with as many sites, % by volume (unsure by 0.5 points or more)": 2.1, "the largest principal strain of any cell against the perfect crystal, at equal volumes, % (unsure by up to 2 points)": 1.5, "rms move of the atoms from their sites, Å": 0.2, "shortest and typical distance from an atom of the first element to the nearest of the second, Å": {"Si–Si": [2.63, 2.84], "Si–Rh": [2.3, 2.41], "Rh–Rh": [2.5, 2.69]}}, "the first cell": {"vectors, Å": [[-0.097, -9.499, -9.425], [-0.138, -9.416, 9.341], [-14.117, -0.177, 0.031]], "atoms, Å": [["Si", -9.05, -12.45, 2.96], ["Si", -7.86, -11.15, 0.6], ["Si", -6.45, -13.53, 1.58], ["Si", -5.54, -10.24, 3.9], ["Si", -8.65, -7.86, -1.82], ["Si", -6.32, -8.76, -3.38], ["Si", -5.52, -5.48, -1.0], ["Si", -7.91, -6.48, 0.81], ["Si", -6.38, -8.67, 1.45], ["Si", -5.49, -5.55, 3.86], ["Si", -8.91, -17.32, -1.56], ["Si", -7.9, -6.59, 5.33], ["Si", -5.7, -15.09, -0.8], ["Si", -8.64, -3.23, -1.68], ["Si", -8.0, -10.93, 5.37], ["Si", -5.7, -10.23, 8.38], ["Si", -8.7, -3.21, 3.08], ["Si", -7.93, -1.7, 0.73], ["Si", -6.39, -4.07, 1.51], ["Si", -8.74, -12.72, -1.73], ["Si", -7.75, -11.13, -4.1], ["Si", -6.52, -13.6, -3.18], ["Si", -5.53, -10.35, -0.78], ["Si", -8.79, -7.87, -6.27], ["Si", -8.07, -15.88, 0.68], ["Si", -6.45, -8.96, -7.79], ["Si", -5.81, -5.49, -5.23], ["Si", -4.03, -12.77, 2.98], ["Si", -3.13, -11.12, 0.72], ["Si", -1.75, -13.66, 1.7], ["Si", -0.8, -10.18, 3.91], ["Si", -3.77, -8.05, -1.7], ["Si", -2.75, -6.64, -3.9], ["Si", -0.74, -5.39, -0.65], ["Si", -3.98, -7.87, 2.91], ["Si", -3.17, -6.33, 0.7], ["Si", -1.49, -8.81, 1.51], ["Si", -0.87, -5.5, 3.89], ["Si", -4.3, -7.99, 7.64], ["Si", -3.25, -6.4, 5.35], ["Si", -1.77, -8.76, 6.22], ["Si", -4.04, -3.24, -1.7], ["Si", -3.21, -11.09, 5.31], ["Si", -1.58, -4.06, -3.24], ["Si", -0.81, -0.78, -0.74], ["Si", -4.21, -12.6, -6.34], ["Si", -3.23, -1.73, 0.68], ["Si", -1.66, -3.96, 1.62], ["Si", -0.73, -10.36, -5.22], ["Si", -4.11, -12.78, -1.57], ["Si", -3.4, -11.22, -4.09], ["Si", -1.86, -13.71, -2.91], ["Si", -4.2, -8.27, -6.35], ["Si", -3.33, -15.95, 0.69], ["Si", -1.76, -8.89, -7.88], ["Si", -13.44, -12.77, 3.09], ["Si", -12.64, -11.24, 0.71], ["Si", -13.5, -8.21, -1.48], ["Si", -12.6, -6.39, -3.93], ["Si", -11.08, -8.77, -3.12], ["Si", -10.27, -5.54, -0.69], ["Si", -13.41, -7.97, 3.13], ["Si", -12.52, -6.43, 0.77], ["Si", -10.85, -8.72, 1.87], ["Si", -10.14, -5.67, 3.95], ["Si", -13.73, -17.26, -1.57], ["Si", -12.66, -6.43, 5.6], ["Si", -11.27, -8.76, 6.41], ["Si", -10.38, -14.91, -0.64], ["Si", -13.41, -3.22, -1.54], ["Si", -12.66, -11.12, 5.49], ["Si", -11.07, -4.06, -2.98], ["Si", -10.25, -0.83, -0.66], ["Si", -13.45, -12.66, -6.09], ["Si", -12.58, -1.7, 0.81], ["Si", -11.09, -4.07, 1.62], ["Si", -10.37, -10.37, -5.42], ["Si", -13.54, -12.5, -1.58], ["Si", -11.27, -13.36, -3.18], ["Si", -10.08, -10.17, -0.93], ["Si", -13.53, -7.91, -6.21], ["Si", -12.91, -15.84, 0.68], ["Si", -11.2, -8.79, -7.78], ["Si", -10.41, -14.91, 3.82], ["Rh", -5.38, -11.28, 1.62], ["Rh", -6.68, -12.5, 3.85], ["Rh", -7.65, -10.21, 2.73], ["Rh", -8.75, -13.47, 0.64], ["Rh", -7.65, -6.5, -3.77], ["Rh", -5.03, -6.58, -3.07], ["Rh", -6.35, -7.82, -0.9], ["Rh", -7.99, -5.55, -1.38], ["Rh", -8.84, -8.92, -4.1], ["Rh", -8.86, -7.93, 3.2], ["Rh", -5.45, -6.4, 1.48], ["Rh", -6.23, -7.85, 3.75], ["Rh", -7.76, -5.47, 2.97], ["Rh", -8.67, -8.78, 0.51], ["Rh", -6.5, -8.92, 6.13], ["Rh", -5.57, -6.39, 6.2], ["Rh", -6.66, -17.42, -0.7], ["Rh", -7.94, -15.02, -1.67], ["Rh", -9.03, -8.68, 5.7], ["Rh", -6.38, -4.32, -3.12], ["Rh", -5.46, -11.3, 6.15], ["Rh", -6.43, -3.1, -0.71], ["Rh", -8.09, -10.26, 7.8], ["Rh", -8.98, -13.5, 5.27], ["Rh", -5.58, -10.33, -5.43], ["Rh", -5.53, -1.78, 1.5], ["Rh", -6.52, -12.79, -5.5], ["Rh", -8.05, -10.35, -6.43], ["Rh", -8.79, -4.0, 0.72], ["Rh", -5.54, -11.39, -2.99], ["Rh", -6.49, -12.65, -0.75], ["Rh", -7.73, -10.18, -1.78], ["Rh", -8.84, -13.7, -4.05], ["Rh", -5.69, -15.96, 1.45], ["Rh", -6.48, -7.86, -5.64], ["Rh", -8.03, -14.91, 2.91], ["Rh", -9.06, -18.25, 0.68], ["Rh", -0.75, -11.16, 1.7], ["Rh", -1.8, -12.4, 3.88], ["Rh", -3.1, -10.12, 2.92], ["Rh", -4.15, -13.69, 0.73], ["Rh", -1.57, -8.86, -2.91], ["Rh", -0.58, -6.4, -2.79], ["Rh", -1.72, -7.67, -0.54], ["Rh", -2.95, -5.38, -1.69], ["Rh", -3.94, -8.93, -3.98], ["Rh", -0.69, -6.32, 1.65], ["Rh", -1.72, -7.84, 3.84], ["Rh", -3.17, -5.45, 2.97], ["Rh", -4.11, -8.85, 0.56], ["Rh", -0.86, -15.09, -0.82], ["Rh", -0.97, -6.49, 6.15], ["Rh", -2.06, -17.49, -0.83], ["Rh", -3.45, -15.14, -1.68], ["Rh", -4.0, -8.74, 5.26], ["Rh", -0.87, -11.09, 6.3], ["Rh", -1.71, -3.04, -0.66], ["Rh", -3.29, -10.24, 7.6], ["Rh", -3.98, -13.48, 5.24], ["Rh", -0.76, -11.22, -7.67], ["Rh", -1.88, -12.65, -5.44], ["Rh", -3.08, -10.36, -6.49], ["Rh", -4.09, -4.09, 0.6], ["Rh", -0.69, -10.18, -0.79], ["Rh", -1.16, -11.43, -3.07], ["Rh", -1.87, -12.63, -0.57], ["Rh", -3.25, -10.47, -1.62], ["Rh", -4.16, -13.62, -4.03], ["Rh", -1.07, -5.55, -5.28], ["Rh", -1.1, -16.02, 1.62], ["Rh", -1.69, -8.16, -5.54], ["Rh", -3.74, -15.38, 3.21], ["Rh", -4.18, -8.97, -8.75], ["Rh", -11.15, -13.37, 1.74], ["Rh", -9.97, -10.28, 3.85], ["Rh", -10.25, -10.94, 1.3], ["Rh", -11.28, -12.54, 4.19], ["Rh", -12.58, -10.35, 3.09], ["Rh", -13.59, -13.55, 0.72], ["Rh", -10.25, -6.37, -3.07], ["Rh", -11.09, -7.86, -0.76], ["Rh", -12.48, -5.48, -1.56], ["Rh", -13.36, -8.73, -3.94], ["Rh", -10.25, -6.36, 1.57], ["Rh", -11.28, -7.79, 4.21], ["Rh", -12.52, -5.51, 3.1], ["Rh", -13.23, -8.8, 0.88], ["Rh", -10.38, -15.86, -2.94], ["Rh", -11.41, -17.27, -0.72], ["Rh", -12.55, -14.75, -1.68], ["Rh", -13.57, -8.88, 5.42], ["Rh", -10.3, -11.2, 6.41], ["Rh", -11.15, -3.14, -0.65], ["Rh", -12.67, -10.21, 7.79], ["Rh", -13.42, -4.12, -3.88], ["Rh", -10.33, -11.22, -7.78], ["Rh", -11.06, -12.77, -5.52], ["Rh", -12.56, -10.16, -6.38], ["Rh", -13.46, -4.11, 0.76], ["Rh", -12.77, -11.4, -3.96], ["Rh", -10.06, -11.23, -3.11], ["Rh", -11.03, -12.55, -0.8], ["Rh", -12.31, -10.26, -1.66], ["Rh", -13.83, -13.84, -4.01], ["Rh", -10.38, -15.96, 1.59], ["Rh", -11.14, -7.85, -5.39], ["Rh", -12.77, -15.08, 3.06], ["Rh", -13.74, -18.33, 0.62]]}, "notes_on_the_results": {"doubts": ["The perfect crystal should give zero, but gives 50 µΩ·cm in r²SCAN, 56 µΩ·cm in PBEsol and 54 µΩ·cm in LDA, as the fit can take low transitions between a crystal's own bands for scattering. But these cells' spectrum in PBEsol is flat on average up to 0.3 eV, and each method's value is within 10% of what its lowest 0.05 eV gives with no fit, so the fit probably doesn't err so here.", "The perfect crystal has few or slow carriers, which so few k-points sample poorly, so with few or weak defects the value may be off severalfold."]}, "run_times": ["relaxations with the learned potential PET-MAD, and not DFT, 4 runs (192 atoms): 40 to 1,370 s each on 4 vCPUs (AMD EPYC).", "PBEsol relaxation, in VASP, 7 runs (192 atoms): 723 to 7,763 s each on 32 vCPUs (AMD EPYC).", "r²SCAN single point with optical matrix elements, in VASP, 6 runs (192 atoms): 1,484 to 2,937 s each on 32 vCPUs (AMD EPYC, Intel Xeon).", "PBEsol single point with optical matrix elements, in VASP, 6 runs (192 atoms): 825 to 2,549 s each on 32 vCPUs (AMD EPYC, Intel Xeon).", "LDA single point with optical matrix elements, in VASP, 6 runs (192 atoms): 865 to 1,730 s each on 32 vCPUs (AMD EPYC, Intel Xeon)."]}